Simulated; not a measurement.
{"material": "amorphous Si₇₈H₁₆N₆ at 2.285 g/cm³", "family": "covalent amorphous films", "design": {"base": "Si", "second": "N", "second_percent": 6, "third": "H", "third_percent": 16, "fourth": null, "fourth_percent": 0, "packing": 99}, "nominal_atomic_percent": {"H": 16.0, "N": 6.0, "Si": 78.0}, "method": "One cell of this glass, which learned potentials quenched from the melt and DFT then relaxed. One cell's values scatter about the glass's. Springs hindered gas molecules from forming while it was hot, and where there is Si they also hinder any O from bonding to C or H. The density is an input. So fast a quench leaves far more dangling bonds than a real film has, and the composition may really crystallise or unmix. VASP then calculated the cells in r²SCAN+rVV10 at one k-point, without spin. A learned potential proposes how the ions follow a strain or a field, and directions in which it slides are pinned. That can leave one cell's modulus a fifth too high. The moduli are Voigt's averages, an upper bound. Neighbours are counted within 0.4 Å of the sum of their covalent radii but not across four-membered rings, and their means are over the atoms other than hydrogen. The mean bond length averages each kind of bond's median, and leaves out bonds to hydrogen. The formation energy is from the elements' crystals and molecules, with no correction. The electrons' responses are plain r²SCAN's. The spectrum is of independent electrons on a finer mesh, with the empty bands raised by HSE06's shift. The index is at 633 nm, from ε∞ in a finite field, with that spectrum's dispersion.", "check_against_measurements": {"summary": "Against measurements on deposited films, at their measured densities, this method's mean error, and its root-mean-square error in a change, were: Young's modulus 15% high and 31% (9 cases, and 4 with no value); index 31% high and 76% (10 cases, and 7 with no value); dielectric constant κ 4% low and 23% (13 cases, and 1 with no value). Over amorphous materials of all sorts, they were 1% high and 2% for 50 bond lengths, and 1% high and 13% for 53 coordination numbers. The index did no better than predicting no change. No formation energy or thermal conductivity was compared.", "properties": {"Young's modulus": {"bar": "missed, with an error in a change of 31%, against a bar of 22% and 143% for predicting no change", "least_change_taken_as_resolved": "37%"}, "dielectric constant κ": {"bar": "missed, with an error in a change of 23%, against a bar of 15% and 40% for predicting no change", "least_change_taken_as_resolved": "27%"}, "mean bond length": {"bar": "missed, with an error in a change of 2.7% among films, against a bar of 2% and 22% for predicting no change", "least_change_taken_as_resolved": "4%"}, "mean coordination number": {"bar": "missed, with an error in a change of 13% (15% among films), against a bar of 10% and 69% for predicting no change", "least_change_taken_as_resolved": "17%"}}, "failed": {"refractive index": "an error in a change of 76%, against a bar of 3.5% and 18% for predicting no change"}}, "atoms_in_the_cell": {"H": 19, "N": 7, "Si": 91}, "density_g_per_cm3": 2.285, "youngs_modulus_gpa": 102.314, "mean_coordination": 3.888, "mean_bond_length_angstrom": 2.292, "formation_energy_ev_per_atom": 0.139, "pressure_gpa": 1.187, "bulk_modulus_gpa": 69.388, "shear_modulus_gpa": 40.787, "failures": [], "structure_from_the_learned_potential": {"cubic_cell_side_angstrom": 12.477, "positions_angstrom": {"H": [[3.083, 8.935, 10.582], [1.398, 12.328, 0.399], [2.856, 11.268, 0.854], [2.008, 4.696, 1.269], [3.468, 3.032, 0.896], [8.905, 12.44, 1.905], [3.908, 2.35, 4.501], [1.085, 10.06, 11.793], [2.382, 11.442, 3.165], [0.626, 3.455, 4.783], [5.253, 4.22, 1.948], [1.802, 5.317, 3.457], [5.115, 2.225, 2.351], [7.25, 0.715, 9.839], [4.389, 0.999, 0.051], [6.242, 12.079, 11.875], [1.757, 11.845, 10.82], [8.018, 0.632, 12.404], [3.509, 0.776, 2.004]], "N": [[11.301, 1.071, 7.816], [0.277, 3.236, 2.305], [8.311, 4.384, 9.354], [1.078, 0.311, 1.242], [1.757, 1.338, 3.763], [12.418, 6.12, 1.881], [3.897, 8.719, 10.014]], "Si": [[5.478, 8.118, 6.273], [9.793, 11.9, 4.831], [3.2, 10.72, 6.437], [10.767, 9.361, 7.48], [10.639, 6.07, 11.396], [5.883, 0.082, 6.902], [11.286, 2.296, 2.551], [8.351, 12.402, 9.213], [1.947, 7.311, 7.797], [8.649, 8.204, 5.075], [3.85, 8.676, 2.435], [8.458, 5.732, 10.512], [3.092, 5.314, 8.338], [8.925, 9.282, 11.526], [8.951, 1.47, 5.595], [8.698, 6.272, 6.481], [12.362, 9.658, 3.598], [6.325, 5.895, 6.521], [5.615, 3.723, 5.765], [12.43, 12.368, 8.462], [11.657, 6.318, 4.993], [11.61, 6.379, 9.362], [4.593, 5.326, 2.697], [6.512, 8.443, 4.123], [10.603, 2.707, 11.307], [7.466, 11.011, 7.592], [4.581, 11.96, 4.996], [6.65, 3.758, 9.414], [0.095, 9.453, 6.053], [5.618, 10.731, 11.873], [10.818, 2.662, 4.957], [1.578, 4.365, 10.082], [1.969, 8.465, 3.84], [4.148, 11.765, 8.319], [9.759, 3.414, 9.183], [6.369, 1.459, 2.553], [3.744, 6.834, 1.073], [1.093, 7.491, 9.975], [2.325, 4.42, 6.36], [8.971, 5.236, 1.418], [7.264, 2.663, 4.391], [4.155, 10.663, 1.225], [10.821, 6.832, 1.708], [5.667, 2.344, 7.7], [0.799, 6.432, 3.387], [11.388, 10.503, 9.386], [12.147, 11.691, 4.741], [0.914, 0.554, 10.474], [9.207, 11.196, 2.69], [8.184, 4.697, 3.532], [2.503, 2.286, 10.493], [0.534, 4.587, 1.259], [5.793, 7.216, 12.463], [9.92, 4.824, 5.062], [5.526, 11.748, 2.823], [4.945, 10.066, 9.732], [12.166, 2.311, 6.925], [5.343, 5.648, 8.773], [2.217, 0.283, 2.492], [10.632, 8.023, 3.826], [11.286, 0.514, 11.625], [2.045, 2.127, 6.883], [9.912, 7.375, 8.152], [11.182, 10.452, 1.677], [1.434, 3.033, 3.583], [1.043, 11.532, 6.573], [2.611, 6.192, 11.35], [9.081, 10.208, 6.194], [11.835, 0.231, 1.397], [9.736, 11.391, 10.743], [12.197, 4.33, 11.613], [0.447, 5.779, 6.818], [6.264, 3.27, 11.723], [9.576, 1.432, 7.91], [3.083, 8.431, 6.059], [8.231, 7.945, 9.64], [0.087, 9.266, 11.02], [3.54, 4.062, 4.378], [4.569, 7.155, 10.439], [12.003, 4.213, 8.42], [3.57, 1.575, 8.565], [7.648, 1.898, 0.615], [9.652, 3.073, 0.955], [7.149, 5.362, 12.395], [7.022, 9.192, 0.398], [6.413, 6.157, 3.897], [7.153, 10.081, 2.599], [4.097, 2.412, 12.185], [10.898, 8.574, 0.08], [6.499, 9.042, 8.334], [2.966, 1.176, 5.001]]}}, "structure_relaxed_by_dft": {"cubic_cell_side_angstrom": 12.477, "positions_angstrom": {"H": [[3.088, 8.95, 10.569], [1.445, 12.474, 0.349], [2.871, 11.392, 0.726], [2.044, 4.628, 1.125], [3.458, 2.979, 0.984], [8.816, 0.084, 2.006], [3.899, 2.269, 4.615], [1.211, 10.087, 11.777], [2.341, 11.467, 3.129], [0.601, 3.519, 4.739], [5.261, 4.28, 2.045], [1.79, 5.316, 3.304], [5.104, 2.285, 2.366], [7.182, 0.645, 9.861], [4.516, 0.928, 0.239], [6.28, 12.109, 11.867], [1.699, 11.884, 10.898], [8.041, 0.648, 12.398], [3.486, 0.834, 2.059]], "N": [[11.257, 1.001, 7.822], [0.276, 3.252, 2.266], [8.175, 4.366, 9.361], [1.072, 0.377, 1.214], [1.698, 1.359, 3.794], [12.449, 6.082, 1.683], [3.919, 8.74, 10.018]], "Si": [[5.519, 8.099, 6.33], [9.798, 11.927, 4.854], [3.172, 10.592, 6.431], [10.889, 9.255, 7.517], [10.608, 5.841, 11.465], [5.86, 0.02, 6.868], [11.27, 2.325, 2.525], [8.298, 12.374, 9.203], [1.818, 7.305, 7.778], [8.772, 8.205, 5.135], [3.844, 8.788, 2.49], [8.415, 5.681, 10.549], [2.996, 5.307, 8.315], [8.965, 9.292, 11.543], [8.946, 1.486, 5.611], [8.802, 6.264, 6.53], [12.389, 9.745, 3.464], [6.421, 5.845, 6.605], [5.581, 3.695, 5.75], [12.426, 12.335, 8.45], [11.677, 6.375, 4.837], [11.731, 6.267, 9.554], [4.562, 5.394, 2.754], [6.63, 8.484, 4.25], [10.538, 2.783, 11.221], [7.481, 10.967, 7.561], [4.505, 11.918, 4.99], [6.528, 3.71, 9.438], [0.08, 9.124, 5.92], [5.656, 10.761, 11.892], [10.844, 2.668, 4.969], [1.947, 4.414, 10.3], [1.906, 8.456, 3.797], [4.137, 11.697, 8.284], [9.622, 3.44, 9.068], [6.339, 1.473, 2.548], [3.824, 6.939, 1.129], [1.174, 7.468, 10.046], [2.261, 4.371, 6.355], [8.897, 5.263, 1.5], [7.252, 2.649, 4.401], [4.107, 10.711, 1.179], [10.873, 6.744, 1.244], [5.618, 2.295, 7.688], [0.777, 6.423, 3.218], [11.444, 10.47, 9.408], [12.133, 11.623, 4.802], [0.888, 0.585, 10.453], [9.122, 11.279, 2.726], [8.149, 4.719, 3.622], [2.6, 2.217, 10.575], [0.565, 4.517, 1.12], [5.846, 7.276, 12.455], [9.97, 4.845, 5.042], [5.463, 11.764, 2.812], [4.996, 10.072, 9.75], [12.122, 2.31, 7.018], [5.263, 5.618, 8.745], [2.181, 0.331, 2.497], [10.641, 8.106, 3.74], [11.215, 0.572, 11.543], [1.973, 2.082, 6.94], [10.038, 7.276, 8.244], [11.079, 10.595, 1.693], [1.42, 3.071, 3.568], [0.977, 11.347, 6.592], [2.767, 6.257, 11.467], [9.21, 10.208, 6.267], [11.822, 0.304, 1.306], [9.733, 11.372, 10.697], [12.331, 4.198, 11.412], [0.373, 5.762, 6.701], [6.215, 3.264, 11.765], [9.529, 1.397, 7.915], [3.104, 8.292, 6.031], [8.316, 7.905, 9.678], [0.173, 9.292, 11.054], [3.517, 4.091, 4.399], [4.657, 7.202, 10.43], [11.614, 4.356, 8.128], [3.536, 1.503, 8.578], [7.651, 1.909, 0.617], [9.639, 3.12, 0.947], [7.105, 5.351, 12.44], [7.075, 9.229, 0.429], [6.373, 6.202, 4.001], [7.108, 10.094, 2.649], [4.128, 2.306, 12.319], [10.966, 8.824, 0.156], [6.572, 8.992, 8.371], [2.902, 1.154, 5.049]]}}, "run_times": ["melt and quenches on learned NEPs in LAMMPS, and an anneal on PET-MAD-S 1.6, 6 runs (110 to 117 atoms): 2,307 to 2,559 s each on 4 vCPUs (Intel Xeon).", "r²SCAN+rVV10 relaxation in VASP, 6 runs (110 to 117 atoms): 421 to 1,848 s each on 16 vCPUs (AMD EPYC).", "r²SCAN response to a field in VASP, 2 runs (110 to 117 atoms): 1,218 to 2,820 s each on 16 vCPUs (AMD EPYC, Intel Xeon).", "r²SCAN+rVV10 force constants in VASP, 2 runs (110 to 117 atoms): 552 to 840 s each on 16 vCPUs (AMD EPYC, Intel Xeon).", "r²SCAN+rVV10 elastic constants in VASP, 6 runs (110 to 117 atoms): 909 to 1,994 s each on 16 vCPUs (AMD EPYC, Intel Xeon).", "HSE06 levels in VASP, 4 runs (110 to 117 atoms): 107 to 155 s each on 16 vCPUs (AMD EPYC, Intel Xeon).", "r²SCAN optical spectrum in VASP, 4 runs (110 to 117 atoms): 605 to 855 s each on 16 vCPUs (AMD EPYC).", "r²SCAN response to a field in VASP, with no result, 2 runs: 103 to 109 s each on 16 vCPUs (AMD EPYC)."]}